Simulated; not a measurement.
{"formula": "KAg5Cl6", "space_group": "C2/m", "property": "orbital make-up of the electronic states", "method": {"name": "r²SCAN, with Löwdin's projections of the states", "program": "our DFT code", "known_error": "In our tests on 61 crystals, our DFT code and VASP agreed within 0.05 eV on a centre and 1 point on a share nine times in ten, but another choice of orbitals often changes a share by 10 to 60% of itself, and typically moves a centre by 0.1 eV, or by 0.3 for an early metal's d and 0.7 for a metal's p."}, "notes": ["Our DFT code projects the states on free atoms' orbitals, made orthogonal by Löwdin's method, and our own script averages over energy, so counts and shares are approximate.", "A shell's centre is the mean energy of the middle 80% of its filled states, over all its element's atoms, and its marks are the means around their 10% and 90% points. Its count includes its share of the bonds, so a formally empty shell has one too.", "Energies are from the valence-band top, and states are counted down to −12 eV, or −17 for K 3p and Cl 3p. A shell may have gaps between its marks, so its centre is a mean and needn't be a level. Weight in a distant band can pull a mark far out, and the centre too.", "The shares of the highest filled and the lowest empty state are means over any states that are degenerate with them. Those within 0.3 eV can differ, since a flatter band nearby can outweigh that state.", "The remaining notes are on the crystal's structure and ground state.", "r²SCAN puts Cu's and Ag's filled d levels too high, so such a compound's gap is typically 1 to 2 eV too narrow, and can close."], "caution": "Some of these results are doubtful; see the notes after them.", "values": {"filled_shells": {"K 3p": {"electrons_per_atom": 6.0, "centre_eV": -12.55, "lower_mark_eV": -12.6, "upper_mark_eV": -12.5}, "Ag 4d": {"electrons_per_atom": 9.9, "centre_eV": -1.96, "lower_mark_eV": -3.6, "upper_mark_eV": -0.7}, "Cl 3p": {"electrons_per_atom": 5.6, "centre_eV": -2.99, "lower_mark_eV": -4.3, "upper_mark_eV": -0.6}}, "shares_within_0.3_eV_of_the_valence_band_top_percent": {"Ag 4d": 52, "Cl 3p": 47, "the rest": 1}, "shares_within_0.3_eV_of_the_conduction_band_bottom_percent": {"Cl 3p": 5, "Ag 4d": 1, "the rest": 94}, "shares_of_the_highest_filled_state_percent": {"Ag 4d": 51, "Cl 3p": 49, "the rest": 1}, "shares_of_the_lowest_empty_state_percent": {"Cl 3p": 2, "Ag 4d": 1, "the rest": 97}}, "structure": {"cell": {"a": 6.936, "b": 11.997, "c": 6.911, "beta": 109.2}, "sites": [["K", "2a", 0, 0, 0], ["Ag", "2d", 0, 0.5, 0.5], ["Ag", "4g", 0, 0.3317, 0], ["Ag", "4h", 0, 0.1614, 0.5], ["Cl", "4i", 0.2615, 0, 0.7275], ["Cl", "8j", 0.2278, 0.3212, 0.7455]], "relaxed_in": "r²SCAN", "starting_structure": "a calculated one from the Alexandria database"}, "ground_state": {"method": "r²SCAN", "program": "our DFT code", "energy_above_hull_meV_per_atom": 12, "magnetic_order": "none"}, "notes_on_the_results": {"notes": ["The highest energy at which K 3p holds most of the states is −12.53 eV, and the next band begins 7.75 eV above that.", "The rest of the states lies in shells that aren't named, such as most elements' outer s, or in no orbital, as between the atoms. At the conduction-band bottom it is so large that the named shells are a poor description. Most metals' empty p shells aren't projected on, so their neighbours' counts and shares take in part of that weight."]}, "run_times": {"this_property": ["Our DFT code, r²SCAN single point with density of states (12 atoms, 100 k-points, 900-point k-mesh for the density of states): 56 s on 16 vCPUs (Intel Xeon)."]}}